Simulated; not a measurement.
{"formula": "CrFeP", "space_group": "Pnma", "property": "surface energy and band edges", "of": {"face": "(0 0 1)", "termination": "Cr, with P at 0.34 Å beneath it as cut"}, "method": {"name": "r²SCAN on a slab", "program": "dft", "known_error": "Magnets with a gap are untested, and on ten faces of other crystals ionisation energies were on average 0.8 eV too low in r²SCAN and 0.4 eV off in HSE06, and up to 1.7 and 1.1 too low."}, "notes": ["The slab was started in the crystal's magnetic order, and no other was tried at the face.", "The band edges are the crystal's own, and leave out the face's states in the gap.", "The moments are sizes, for each element's outermost atoms, however deep those lie. Each is within a sphere whose radius is about 0.4 of its atom's shortest bond, so a change in that bond at the face changes the value by that alone.", "The cut breaks 19.1 Cr–P (2.52 Å) and 9.6 Fe–P (2.19 Å) bonds per nm², besides 28.7 Cr–Fe (2.65 to 2.66 Å) contacts, for the two new faces together.", "The slab's atoms weren't shaken in DFT, so any distortion that orders the orbitals at the face may have been missed. In our tests with a U on six faces whose ions have a choice of orbitals, shaking lowered two surface energies, by 12 and 23%.", "The slab is bare and stoichiometric. A learned potential (PET-OMat) chose its cut and starting positions, from which r²SCAN relaxed it, with its middle held. A reconstruction may have been missed.", "The remaining notes are on the crystal's structure and ground state.", "r²SCAN's large moments can open a gap in a chalcogenide or pnictide of Fe, Co or Ni that is really a metal, as FeSe is, though a real gap may also be over twice as wide.", "r²SCAN can choose the wrong magnetic order, or give one to a crystal that really has none."], "values": {"surface_energy_J_per_m2": 2.26, "ionisation_energy_eV": 4.36, "electron_affinity_eV": 3.78, "gap_at_face_eV": 0.23, "empty_surface_states_below_conduction_bottom_eV": 0.34, "tensile_surface_stress_averaged_over_directions_N_per_m": -0.1, "outer_atoms_move_out_from_slab_middle_A": {"Cr": -0.03}, "moment_within_spheres_of_topmost_atoms_μB": {"Cr": 3.29, "Fe": 2.32}, "their_moment_within_spheres_in_the_crystal_μB": {"Cr": 2.64, "Fe": 0.31}}, "structure": {"cell": {"a": 5.854, "b": 3.576, "c": 6.566}, "sites": [["Cr", "4c", 0.0212, 0.25, 0.175], ["Fe", "4c", 0.1444, 0.25, 0.563], ["P", "4c", 0.2752, 0.25, 0.876]], "relaxed_in": "r²SCAN", "starting_structure": "a measured one from the Crystallography Open Database", "slab": {"atoms": 36, "thickness_A": 19.7, "surface_cell": {"a": 3.58, "b": 5.85, "gamma": 90.0}}}, "ground_state": {"method": "r²SCAN", "program": "dft", "energy_above_hull_meV_per_atom": 0, "magnetic_order": "antiferromagnetic"}, "notes_on_the_results": {"notes": ["HSE06 finds no gap in the crystal."]}, "run_times": {"this_property": ["The learned potential PET-OMat, first guess at the structure, which DFT may not use (12 atoms): 9 s on 4 vCPUs (AMD EPYC).", "The learned potential PET-OMat, screening and relaxations of candidate slabs, 3 runs (at most 96 atoms): from 44 s (1 face) to 3.1 min (13 faces) on 16 vCPUs (AMD EPYC), summing to 4.6 min.", "r²SCAN relaxation in a fixed cell, 7 runs (spin-polarised, cell with vacuum): from 57 s (24 atoms, 28 k-points, 6 steps) to 3.3 min (96 atoms, 12 k-points, 4 steps) on 16 vCPUs (AMD EPYC), summing to 12 min.", "r²SCAN single point, 7 runs (spin-polarised): from 42 s (24 atoms, 40 k-points, cell with vacuum) to 4.6 min (96 atoms, 20 k-points, cell with vacuum) on 16 vCPUs (AMD EPYC), summing to 13 min.", "r²SCAN single point, 2 runs (12 atoms, spin-polarised): 40 s (240 k-points) and 61 s (300 k-points) on 4 vCPUs (AMD EPYC).", "r²SCAN single point with band energies, 2 runs (spin-polarised, cell with vacuum): 2.5 min (36 atoms, 40 k-points, bands at 37 k-points) and 7.8 min (96 atoms, 20 k-points, bands at 14 k-points) on 16 vCPUs (AMD EPYC).", "r²SCAN single point with band energies, 2 runs (12 atoms, bands at 1 k-point, spin-polarised): 13 s (54 k-points) and 24 s (160 k-points) on 4 vCPUs (AMD EPYC).", "HSE06 single point with band energies (12 atoms, 54 k-points, bands at 6 k-points, spin-polarised): 58 s on 16 vCPUs (AMD EPYC).", "HSE06 single point (12 atoms, 54 k-points, spin-polarised): 37 s on 16 vCPUs (AMD EPYC).", "Together these used 11 vCPU-hours.", "These runs were for 3 cuts of its faces together."]}}